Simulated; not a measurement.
{"formula": "Ce2Np2S7", "space_group": "Imm2", "property": "magnetic ground state among collinear orders", "method": {"name": "r²SCAN", "program": "dft", "known_error": "On compounds of Ce, Yb and the actinides in our tests, it told rightly whether a magnet has a net moment or is an antiferromagnet in 29 of 41, and gave moments to 30 of 43 that have no magnetic order."}, "notes": ["The moments are spins alone, and a site's is that within a sphere whose radius is about 0.4 of its atom's shortest bond.", "A label such as Np1 counts that element's sites, in the structure's order.", "The values with spin–orbit coupling rest on a further run, with no atom moved and the spins started along c. All the others leave it out. A small change in Ce's spin doesn't show that the coupling matters little.", "The polarisation is averaged over about 0.1 eV.", "r²SCAN leaves the 4f electron of trivalent Ce at the Fermi level, which can make an insulator a metal. A partly filled 4f shell has several states in r²SCAN, and a calculation can end in one that is up to 0.1 eV per atom above the lowest.", "A partly filled 5f shell has several states in r²SCAN, and a calculation can end in one that is up to 0.1 eV per atom above the lowest, with another gap and another ranking of the magnetic orders.", "The moments on neptunium are the spins alone, without the orbital moment, which opposes the spin and is usually as large or larger. The real moments on neptunium, and their order, may be quite different, or they may vanish.", "r²SCAN can give a metal moments that are too large, or that the real one lacks, and can choose the wrong order.", "The moment on Ce is the spin alone, without the orbital moment, which opposes the spin and is usually larger."], "caution": "Some of these results are doubtful; see the notes after them.", "values": {"magnetic_order": "ferromagnetic", "kind_of_order_is_decided_in_this_method": false, "net_moment_μB_per_formula_unit": 8.0, "magnetisation_T": 0.38, "site_moments_μB": {"Ce": [0.75, 0.72], "Np1": 3.11, "Np2": 3.27, "S1": -0.12, "S2": -0.07, "S3": -0.08, "S4": -0.08}, "spin_polarisation_at_fermi_level_percent": 100, "whole_band_gap_of_the_insulating_spin_eV": 1.31, "with_spin_orbit": {"sizes_of_spin_moments_μB": {"Ce": 0.75, "Np": {"from": 2.93, "to": 3.05}}, "net_spin_moment_μB_per_formula_unit": 7.71}, "without_it_on_the_same_k_points": {"sizes_of_spin_moments_μB": {"Ce": 0.74, "Np": {"from": 3.11, "to": 3.27}}, "net_spin_moment_μB_per_formula_unit": 8.0}}, "structure": {"cell": {"a": 4.063, "b": 14.102, "c": 8.636}, "sites": [["Ce", "4d", 0, 0.2428, 0], ["Np", "2a", 0, 0, 0.2518], ["Np", "2b", 0, 0.5, 0.2114], ["S", "2a", 0, 0, 0.9339], ["S", "4d", 0, 0.1075, 0.5302], ["S", "4d", 0, 0.316, 0.3068], ["S", "4d", 0, 0.369, 0.7047]], "relaxed_in": "r²SCAN", "starting_structure": "a calculated one from the Alexandria database"}, "ground_state": {"method": "r²SCAN", "program": "dft", "energy_above_hull_meV_per_atom": 42}, "notes_on_the_results": {"notes": ["By their coarse meshes of k-points, the list's energies can be several meV off.", "The magnetic order is undecided, since the lowest states are too close to rank with confidence. One of them has opposed spins and no net moment, and the values are for another.", "This is the lowest state found from 16 collinear starts. The list's distances and energies, per Ce or Np atom, are from rougher runs with fewer k-points, on the structure to which parallel spins first relaxed. With the full k-points, the best other state lies 2.0 meV per Ce or Np atom higher. Relaxing the crystal in its magnetic order failed or led to another order, so its structure is not its own minimum. The list leaves out further states, from +8.0 up.", "Parallel spins gain 5.3 meV per Ce or Np atom by a distortion that changes the crystal's symmetry, to which an opposed order led, and the comparison allows for that. Much of that gain may come from another filling of the f orbitals, and not from the atoms' moves.", "A distortion to a lower symmetry strains the crystal by up to 0.3% and shifts atoms by up to 0.03 Å, which is averaged out in the structure that is given. Before that averaging, half of Ce has 9 S at 2.75 to 3.50 Å and half has 9 S at 2.76 to 3.44 Å; Np1 has 7 S at 2.75 to 2.87 Å; Np2 has 8 S at 2.71 to 3.00 Å.", "It is a half-metal, with its gap in the minority spin. r²SCAN puts the filled 5f levels of neptunium too high and the empty ones too low, which can close a gap, and then makes its magnetic order and spin polarisation unreliable."]}}